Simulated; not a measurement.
{"formula": "NaSnP", "space_group": "P6_3mc", "property": "infrared spectrum", "method": {"name": "r²SCAN+rVV10, from the harmonic vibrations at Γ and the Born charges, with the response to a field in r²SCAN", "program": "dft", "known_error": "In our tests of r²SCAN on 200 measured infrared and Raman lines of 41 crystals, half of the frequencies were within 1.6% and nine in ten within 7%, soft ones worst, but no intensity was compared with a measurement."}, "notes": ["By symmetry, the optical modes are 3E2, seen in Raman spectra alone; 2A1 + 2E1, seen in both Raman and infrared spectra; and 3B1, seen in neither.", "Only a few kinds of bond are examined in naming a mode's motion, so it may also stretch others.", "The lines are at their harmonic, transverse frequencies. Stability away from Γ wasn't calculated. Intensities are areas, averaged over directions and for a mole of the formula as it's written. A relative one has the largest as 100, and is null where symmetry forbids the line. Brackets give the direction of the field that is absorbed. Only the main shares of the kinetic energy are given.", "The values leave out spin–orbit coupling."], "caution": "The crystal's structure or ground state is in some doubt; see the notes after the results.", "values": {"infrared_active_lines": 4, "strongest_line_cm-1": 272, "its_intensity_km_per_mol": 603, "total_intensity_km_per_mol": 872, "highest_polar_longitudinal_frequency_cm-1": 325, "lines": [{"frequency_cm-1": 40, "symmetry": "E2", "relative_intensity": null, "raman_active": true, "kinetic_energy": "Sn 76%, P 19%"}, {"frequency_cm-1": 69, "symmetry": "B1", "relative_intensity": null, "raman_active": false, "kinetic_energy": "Sn 80%, P 19%"}, {"frequency_cm-1": 106, "symmetry": "E2", "relative_intensity": null, "raman_active": true, "kinetic_energy": "Na 94%"}, {"frequency_cm-1": 113, "symmetry": "E1 (⊥ c)", "relative_intensity": 11, "raman_active": true, "kinetic_energy": "Na 86%"}, {"frequency_cm-1": 164, "symmetry": "A1 (∥ c)", "relative_intensity": 23, "raman_active": true, "kinetic_energy": "Na 87%"}, {"frequency_cm-1": 184, "symmetry": "B1", "relative_intensity": null, "raman_active": false, "kinetic_energy": "Na 96%"}, {"frequency_cm-1": 272, "symmetry": "E1 (⊥ c)", "relative_intensity": 100, "raman_active": true, "kinetic_energy": "P 81%, Sn 18%", "motion": "stretches Sn–P"}, {"frequency_cm-1": 273, "symmetry": "E2", "relative_intensity": null, "raman_active": true, "kinetic_energy": "P 81%, Sn 18%", "motion": "stretches Sn–P"}, {"frequency_cm-1": 313, "symmetry": "A1 (∥ c)", "relative_intensity": 10, "raman_active": true, "kinetic_energy": "P 79%, Sn 21%", "motion": "stretches Sn–P"}, {"frequency_cm-1": 326, "symmetry": "B1", "relative_intensity": null, "raman_active": false, "kinetic_energy": "P 81%, Sn 17%", "motion": "stretches Sn–P"}]}, "structure": {"cell": {"a": 3.887, "c": 11.529}, "sites": [["Na", "2b", "1/3", "2/3", 0], ["Sn", "2a", 0, 0, 0.2215], ["P", "2b", "1/3", "2/3", 0.3353]], "relaxed_in": "r²SCAN+rVV10", "starting_structure": "a calculated one from the Materials Project"}, "ground_state": {"method": "r²SCAN+rVV10", "program": "dft", "energy_above_hull_meV_per_atom": 0, "magnetic_order": "none"}, "notes_on_the_results": {"notes": ["The Born charges, as means over directions and each element's atoms, are 1.27 for Na, 1.19 for Sn and −2.45 for P. A line's dipole needn't follow from the mean Born charges, since their principal values run from 1.05 to 1.69 for Na, from −0.09 to 1.82 for Sn and from −2.88 to −1.60 for P.", "The remaining notes are on the crystal's structure and ground state.", "At its size, the gap in r²SCAN+rVV10 is typically 20 to 40% too narrow, by our tests, and can be under half the real one."]}, "run_times": {"this_property": ["r²SCAN+rVV10 finite-difference Γ-point phonons with their ground state (6 atoms, 147 k-points): 9 s on 16 vCPUs (AMD EPYC).", "r²SCAN DFPT permittivity and Born charges with their ground state (6 atoms, 147 k-points, 243-point k-mesh for the density and further k-points of its own for the field's response): 42 s on 4 vCPUs (AMD EPYC).", "Together these used 5.2 vCPU-minutes."]}}